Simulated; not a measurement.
{"formula": "BaMoO4", "space_group": "I4_1/a", "property": "the elastic constants, and the bulk, shear and Young's moduli", "method": {"name": "small strains, starting from the crystal as relaxed in revTPSS", "program": "VASP 6.6.1", "run_in": "revTPSS", "as_run": ["VASP strained the relaxed crystal, in revTPSS."], "in_general": "The cell is strained slightly along each independent direction, its atoms are relaxed, and the elastic constants are read from the stresses, in the ground state's own method and magnetic order. The moduli are Hill's means for a dense polycrystal at 0 K. They say how a perfect crystal gives at first, and nothing of when it yields or breaks. Our DFT code, VASP or ABINIT gives the forces and stresses, and our own scripts fit the constants to them. Outside our DFT code they also relax the atoms, and they correct VASP's stress for its cutoff."}, "notes": ["VASP strained the relaxed crystal, in revTPSS."], "values": {"bulk_modulus_in_GPa": 58, "shear_modulus_in_GPa": 24, "Young's_modulus_in_GPa": 63}, "structure": {"origin_choice": 2, "cell": {"a": 5.626, "c": 12.772}, "sites": [["Ba", "4a", 0, 0.25, 0.125], ["Mo", "4b", 0, 0.25, 0.625], ["O", "16f", 0.1216, 0.0171, 0.7028]], "relaxed_in": "revTPSS", "starting_structure": "a measured one from the Crystallography Open Database"}, "notes_on_the_results": {"notes": ["Elastic constants in GPa (atoms relaxed under strains of about 1%, x along a and y in the plane of a and b): C₁₁ = 91.1, C₁₂ = 51.6, C₁₃ = 41.3, C₃₃ = 79.2, C₄₄ = 26.1, C₆₆ = 31.5, C₁₆ = −10.6.", "A polycrystal, by Hill's mean: bulk modulus 58.5 GPa, shear modulus 23.9 GPa, Young's modulus 63.0 GPa, Poisson's ratio 0.32."]}, "run_times": {"this_calculation": ["The learned potential PET-OMat, finite-difference Hessian to precondition DFT's relaxation, 5 runs (12 atoms): 11 to 16 s each on 4 vCPUs, summing to 73 s.", "VASP, revTPSS relaxation in a fixed cell for the elastic constants, 5 runs (12 atoms, 5×5×5 k-mesh): from 2.9 min (2 steps) to 9.1 min (4 steps) on 16 vCPUs, summing to 29 min.", "Together these used 7.7 vCPU-hours."]}}